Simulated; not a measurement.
{"film": "amorphous InGaZnO₄", "defect": "one H in an oxygen vacancy", "series": "Single H atoms in oxygen vacancies in amorphous InGaZnO₄, from site to site", "method": "Plane-wave PAW DFT in our DFT code, at the one k-point (¼, ¼, ¼) and at the film's own fixed lattice. r²SCAN found the structures, with the middle of a smooth cutoff at 330 eV in the searches and then at 540 eV. HSE06, DD-PBE0 and HISS are single points at those structures, at 510 eV. DD-PBE0 has 1/ε∞ = 0.276 of exact exchange, by the film's calculated ε∞, and HISS is a double range-separated hybrid. An even number of electrons was relaxed without spin, and then tested for a lower magnetic state in r²SCAN, but in the hybrids only at saddles with a narrow gap. \"HSE06, relaxed\" is no single point, but has each structure converged again in HSE06. At each charge DFT relaxed starting structures about the site, and for a full shell that stayed there a learned potential proposed more. The lowest form at the site was taken, which needn't be the lowest in the cell. Where hops were searched, it then settled, step by step, into any lower minimum that it reaches with its electrons kept, either over less than 0.2 eV or, if that minimum is no hop away, by a way no higher than its lowest hop. Values are for the settled form unless they say otherwise. Only forms with the H on metal were searched, and a hydroxyl beside trapped electrons may lie lower. Further electrons count as the defect's if a metal within 4.2 Å of the H has a good share of them, so their trap may be a new bond beside it. Some starts at −1 moved metals or an O by 1 to 3 Å to make room for one, and how fast such a form arises is unknown. The learned potential followed up only the first round of those starts, and only where that gave a new or lower form. A formation energy has the Fermi level at the conduction edge, counts O from ½O₂ and H from ½H₂ at rest, and has Kumagai and Oba's correction for a charge's images. A level (q/q′) is the Fermi level at which those charges tie. Levels are counted from the same method's conduction edge in the perfect cell, with its atoms at rest, so a negative one is in the gap and a positive one in the band. That edge is at Γ, from a 2×2×2 mesh. Electrons that spread over more than a quarter of the atoms are the band's, and give no value. Atoms' shares and charges, lengths and harmonic wavenumbers are r²SCAN's. A free energy adds the ideal gas and three modes for each atom that comes or goes, and no other change in the film's vibrations or edges. To see whether the glass itself had relaxed, each full shell's form was undone, with any missing O put back in the best of up to 25 holes. A form one hop away wasn't, and may include such a gain. It's the end of one of the lowest few hops, and others may end lower. In, Ga and Zn count as bonded to O within 2.65, 2.35 and 2.5 Å, and to H within 2.45, 2.2 and 2.25. A bond to O is broken or made if it passes that by 0.15 Å on both sides. Coordinates are in Å from the O, the vacant site, the H or the middle of two H.", "film's_making": "The film is modelled by 8 cubic, periodic and stoichiometric cells of 168 atoms, with no surface and no hydrogen of their own. A learned potential cooled each from a melt, at 10 K/ps from 1,900 to 700 K, at no pressure. r²SCAN relaxed the cells to zero pressure, though a cube keeps a shear stress of about 1 GPa, and aged them: it put a vacancy (neutral, and +2) or a proton at each O, or a hydride beside each metal atom, relaxed, undid that and relaxed again, and kept any form that was over 0.04 eV lower with no O–O or metal–metal bond. A wider search can still find lower ones. A sputtered or ALD film isn't made so, and its structure may differ.", "known_errors": "At 34 sites r²SCAN's search was repeated with twice the effort and another seed. Of their 60 forms, 49 kept their energy within 0.05 eV. Seven came out lower, by up to 0.4 eV (about 30% of r²SCAN's gap), and four higher, by up to 0.75. Forms in five compositions were relaxed again in cells eight times as large, in r²SCAN at the lower cutoff and with no new search. Some bare vacancies then gave their electrons to the band, and fell by 0.4 to 1.5 eV (30% of r²SCAN's gap or more), so the small cell can hold forms that a film wouldn't. They were all three neutral ones whose filled level lay within 0.3 eV of the conduction edge, three of 13 from there to 0.7, and seven of nine at +1 within 0.6, but none of 13 deeper forms. With electrons kept at the defect, 39 levels moved by 0.05 eV (root mean square; 4% of that gap), and 81 formation energies by 0.06, but 20 others, in which more than five atoms move over 0.5 Å, by 0.18 (15%). At the same structures, 16 r²SCAN levels differed in VASP by 0.04 eV, and 40 formation energies by 0.07 (root mean squares; 3 and 5% of the gap). From each method's conduction edge, 29 levels lay on average 0.57 eV higher in r²SCAN than in the RPA with G₀W₀'s edge, and 0.40 higher in HSE06 (19 and 14% of G₀W₀'s gap). DD-PBE0's and HISS's differed from the RPA's by 2 and 5% of it (root mean squares), though their gaps are 17% wider. Those tests were made before starts that rearrange the film were added at −1. With about twice the starts, that form's energy then stayed within 0.05 eV at 11 of 16 sites, fell at two, by up to 0.7 eV (about half of r²SCAN's gap), and rose at three, by up to 0.5. In cells eight times as large, 20 forms with two electrons trapped beside one H were relaxed again too. Five of the nine whose filled level lay over r²SCAN's conduction edge or within 0.3 eV of it gave them to the band, but none of 11 deeper ones. With their electrons kept, their levels moved by 0.05 eV (root mean square; 3% of r²SCAN's gap). ", "lab_check": "We found no measured thermodynamic level or formation energy of this defect in an amorphous film, so those and their trends with composition are unchecked. In crystalline ZnO, r²SCAN makes H on an O site a shallow donor, as is observed. Five of hydrogen's harmonic wavenumbers in crystalline ZnO and In₂O₃ were 5.3% from measured ones in r²SCAN (root mean square, with the stretches' anharmonicity taken out), which just misses our bar of 5%. This defect's two were 8% low and 5% high. HSE06's gap of amorphous InGaZnO₄ is 21% under measured ones, and DD-PBE0's and HISS's are 8 to 9% over.", "cell": {"atoms": "In24 Ga24 Zn24 O96", "side_Å": 12.92, "film's_density_g/cm³": 5.84}, "site": "cell 3, site 72 (In2GaZn), an O that was chosen at random, apart from its cell's others", "that_O_in_the_perfect_film": {"its_metals_(and_how_many_O_each_has)": "Ga at 1.85 Å (4 O), Zn at 2.05 Å (4 O), In at 2.16 Å (6 O), In at 2.55 Å (5 O)", "Bader_charge_e": -1.3, "electron's_potential_energy_over_the_mean_at_O_eV": 0.01, "atoms_within_3.5_Å_xyz": "O 0.00 0.00 0.00; Ga -1.26 1.33 0.24; Zn 0.76 0.38 -1.86; In 1.45 -0.60 1.49; In -2.02 -1.45 -0.58; O -2.45 0.57 -1.04; O -0.50 2.86 -0.28; O -0.54 -2.38 -1.60; O 0.89 -2.60 1.23; O 2.13 -0.91 -2.04; O -0.04 -0.18 3.09; O 1.90 1.53 2.03; Zn -1.99 -0.32 2.47; O -2.16 1.55 1.83; O -2.27 -1.87 1.40; O -0.51 1.19 -3.10; Zn 0.96 -3.16 -0.61; O 2.11 1.98 -1.78"}, "cell's_gap_eV": {"r²SCAN": 1.26, "HSE06": 2.38, "DD-PBE0": 3.33, "HISS": 3.27, "HSE06, relaxed": 2.4}, "calculated_static_permittivity_in_the_correction": 13.1, "charges": [{"charge": "+1", "starting_structures": "28", "hydrogen_is": "H on metal", "hydrogen": [{"nearest_O_Å": 2.696, "its_metals": "Ga at 1.63 Å (3 O), In at 2.13 Å (5 O)", "Bader_charge_e": -0.46}], "from_the_chosen_site_Å": 0.37, "film's_change": {"furthest_move": "Zn by 0.52 Å", "move_over_0.5_Å": "1 Zn", "bonds_broken": "1 Zn–O", "bonds_made": "1 Ga–O"}, "atoms_within_3.5_Å_xyz": "H 0.00 0.00 0.00; Ga -1.18 1.12 -0.07; In 1.50 -0.76 1.31; O -2.26 0.40 -1.41; O -0.52 2.68 -0.63; O -0.10 -0.38 2.79; O 1.76 1.38 1.72; Zn 0.87 0.34 -2.69; O 0.81 -2.68 0.89; O -2.16 1.38 1.47; Zn -2.04 -0.50 2.13; In -2.36 -1.63 -0.99; O -0.69 -2.40 -1.91; O 2.00 -1.05 -2.27; O -2.30 -2.04 1.01; Zn 0.81 -3.24 -0.95", "H's_wavenumbers_cm⁻¹": [1639, 793, 610], "formation_energy_eV": {"r²SCAN": 3.21, "HSE06": 3.26, "DD-PBE0": 3.68, "HISS": 3.86, "HSE06, relaxed": 3.32}, "of_which_the_images'_correction_in_r²SCAN_eV": 0.09, "to_add_for_a_free_energy_eV": {"for its H, against 0.05 bar of H₂": {"100 °C": 0.3, "250 °C": 0.42}, "note": "Those two gases can't be in equilibrium together. In H₂, water sets a far lower potential for O, which wasn't calculated."}}, {"charge": "0", "starting_structures": "8, of which 4 gave electrons to the conduction band", "hydrogen_is": "H on metal", "hydrogen": [{"nearest_O_Å": 2.413, "its_metals": "Zn at 1.68 Å (3 O), In at 1.98 Å (6 O)", "Bader_charge_e": -0.45}], "trapped_electrons": {"of_the_highest_filled_level": "In with 5 O has 27% (and gains 0.45 e), In with 4 O has 10% (and gains 0.16 e)", "closest_of_those_metals": "In–In at 3.37 Å, against 3.60 in the perfect film"}, "from_the_chosen_site_Å": 0.94, "film's_change": {"furthest_move": "O by 1.88 Å", "move_over_0.5_Å": "4 O", "bonds_broken": "2 In–O and 1 Zn–O", "bonds_made": "1 In–O and 2 Ga–O"}, "trapped_electrons'_Kohn–Sham_level_eV": {"r²SCAN": -0.2, "HSE06": -0.72, "DD-PBE0": -1.57, "HISS": -1.24, "HSE06, relaxed": -0.74}, "formation_energy_eV": {"r²SCAN": 4.68, "HSE06": 4.62, "DD-PBE0": 4.68, "HISS": 5.12, "HSE06, relaxed": 4.63}}, {"charge": "−1", "starting_structures": "78, of which 49 gave electrons to the conduction band, 1 trapped their charge elsewhere in the film and 3 went to another place or bonding", "hydrogen_is": "H on metal", "hydrogen": [{"nearest_O_Å": 2.409, "its_metals": "Zn at 1.64 Å (3 O), In at 2.08 Å (6 O)", "Bader_charge_e": -0.46}], "trapped_electrons": {"of_the_highest_filled_level": "In with 5 O has 22% (and gains 0.66 e), In with 4 O has 16% (and gains 0.44 e)", "closest_of_those_metals": "In–In at 2.93 Å, against 3.60 in the perfect film"}, "from_the_chosen_site_Å": 1.1, "film's_change": {"furthest_move": "O by 2.07 Å", "move_over_0.5_Å": "7 O", "bonds_broken": "3 In–O and 2 Zn–O", "bonds_made": "3 In–O, 2 Ga–O and 1 Zn–O"}, "atoms_within_3.5_Å_xyz": "H 0.00 0.00 0.00; Zn -0.13 0.25 -1.61; In 0.29 -0.69 1.94; O -1.92 -0.50 1.37; Zn 2.41 0.04 -0.67; O 1.19 1.91 -1.39; O 2.26 -1.11 0.93; O 1.48 -0.75 -2.18; Ga -2.49 1.11 0.65; O 0.66 1.40 2.53; O -1.60 2.53 0.02; O -1.56 -2.32 -1.19; O -0.14 -2.73 1.63; Ga 0.10 3.18 -0.65; O -1.46 0.99 -2.79; Zn -0.18 -3.32 -0.20", "H's_wavenumbers_cm⁻¹": [1579, 712, 611], "trapped_electrons'_Kohn–Sham_level_eV": {"r²SCAN": -0.32, "HSE06": -0.92, "DD-PBE0": -1.76, "HISS": -1.43, "HSE06, relaxed": -1.02}, "formation_energy_eV": {"r²SCAN": 4.76, "HSE06": 4.41, "DD-PBE0": 4.07, "HISS": 4.55, "HSE06, relaxed": 4.37}, "of_which_the_images'_correction_in_r²SCAN_eV": 0.05, "to_add_for_a_free_energy_eV": {"note": "Those two gases can't be in equilibrium together. In H₂, water sets a far lower potential for O, which wasn't calculated."}}], "level_(+1/−1)_from_the_conduction_edge_eV": {"r²SCAN": 0.78, "HSE06": 0.58, "DD-PBE0": 0.19, "HISS": 0.35, "HSE06, relaxed": 0.53}, "stable_charge_at_the_conduction_edge,_before_any_hop": {"r²SCAN": "+1", "HSE06": "+1", "DD-PBE0": "+1", "HISS": "+1", "HSE06, relaxed": "+1"}, "those_methods_agree_on_it": true, "formation_energy_of_this_site's_vacancy_with_no_H,_before_any_settling_elsewhere,_by_charge_eV": {"+2": {"r²SCAN": 3.53, "HSE06": 3.8, "DD-PBE0": 4.67, "HISS": 5.04, "HSE06, relaxed": 3.88}, "0": {"r²SCAN": 4.02, "HSE06": 3.82, "DD-PBE0": 3.89, "HISS": 4.27, "HSE06, relaxed": 3.84}}, "energy_of_filling_it_from_H₂,_for_each_H,_with_electrons_at_the_conduction_edge_eV": {"from charge 0 to +1": {"r²SCAN": -0.81, "HSE06": -0.57, "DD-PBE0": -0.21, "HISS": -0.42, "HSE06, relaxed": -0.52}, "from charge +2 to +1": {"r²SCAN": -0.32, "HSE06": -0.54, "DD-PBE0": -0.99, "HISS": -1.18, "HSE06, relaxed": -0.55}}, "notes": ["At charge 0, in r²SCAN, the highest filled level lies over the conduction edge or within 0.6 eV of it, so in a larger cell the band may take its electrons."], "note_on_the_runs": "A run of rough relaxations has up to four, with the time of all and the steps of the longest.", "run_times": ["rough r²SCAN relaxations of a search, in our DFT code, 44 runs (168 atoms): 67 to 1,253 s each on 4 vCPUs (AMD EPYC, Intel Xeon).", "relaxations with a learned potential, and not DFT, 2 runs (168 atoms): 7 to 9 s each on one shared H100.", "rough r²SCAN relaxations of a search, in our DFT code, 2 runs (168 atoms): 44 to 79 s each on 8 vCPUs (AMD EPYC).", "r²SCAN relaxation and single point, in our DFT code, 6 runs (168 atoms): 161 to 625 s each on 8 vCPUs (AMD EPYC, Intel Xeon).", "single points in HSE06, DD-PBE0, HISS, with the search for lower states, in our DFT code, 2 runs (168 atoms): 37 to 38 s each on one H200.", "HSE06 relaxation and single point, in our DFT code, 2 runs (168 atoms): 26 to 29 s each on one H200.", "r²SCAN force constants by finite differences, in our DFT code, 3 runs (168 atoms): 207 to 589 s each on 8 vCPUs (AMD EPYC, Intel Xeon).", "single points in HSE06, DD-PBE0, HISS, with the search for lower states, in our DFT code, 2 runs (168 atoms): 43 to 140 s each on one H100.", "HSE06 relaxation and single point, in our DFT code, 2 runs (168 atoms): 35 to 63 s each on one H100.", "the molecule O₂ in each method, in our DFT code (2 atoms): 231 s on 8 vCPUs (AMD EPYC).", "the molecule H₂ in each method, in our DFT code (2 atoms): 114 s on 8 vCPUs (AMD EPYC).", "single points in r²SCAN, HSE06, DD-PBE0, HISS, with the search for lower states, in our DFT code (168 atoms): 125 s on one H200.", "single points in HSE06, with the search for lower states, in our DFT code (168 atoms): 37 s on one H200."]}